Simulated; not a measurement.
{"material": "Os(0001) on TiO₂(110) (rutile structure)", "family": "metal films on oxides and halides", "design": {"metal": "Os(0001)", "substrate": "TiO2(110)"}, "interface": "Os(0001) on TiO₂(110) (rutile structure)", "metal_structure": "hcp", "model": "A clean film on a clean face, at 0 K. It is strained to a common cell with at least six of its atoms to a layer, and never to a smaller one or a multiple of that, even where the two lattices match, so it usually meets the face at many different sites. The work of adhesion is the work to part them, or twice the metal's surface energy if that is less. The contact angle follows from it by the Young–Dupré equation.", "method": "r²SCAN+rVV10 with PAW, in the DFT code. The film was then moved to slabs of six and of seven layers, relaxed beforehand in the face's smallest cell. The work to part is the mean on those two, and the DFT structure and the distances are on seven layers. The ceramic's surface energy is the mean for slabs of six and of seven layers, which give 0.87 and 0.96 J/m², by r²SCAN+rVV10, with its own PAW datasets and a smooth cutoff centred on 540 eV. Those two had every atom free, 0.05 eV of smearing and a dipole correction. Each material's crystal, the ceramic's surface energy, the metal's and an insulator's band edges were calculated once beforehand, and aren't among this design's timed runs. The crystals and edges are from the DFT code, and a surface energy whose method isn't given above is from the DFT code.", "check_against_measurements": {"summary": "The work of adhesion was compared with published wetting, mostly read at second hand (Harding 1970, Ogino 1973, Li 1992, Gladkikh 2015, and others). Nearly all is of liquid drops, whose works were divided by 0.78, the median ratio of the liquids' measured tensions to the calculated surface energies. On 46 pairs, changes were 0.73 J/m² off, against 0.84 for predicting none, but changes of substrate alone were no better than predicting none, and Fe, Co and Ni on silica came out about 1 J/m² too low. So the least change is supported only for a change of metal. A single contact angle, fitted to all pairs, does better, at 0.60. Pairs that reacted in the laboratory were left out, though some are allowed here, such as Ti on MgO. The angle was not scored, and the height and the barrier are unchecked. Three pairs that were found later, on Y₂O₃ and BaTiO₃, were missed by 0.4 to 0.6 J/m², and leave those figures nearly as they are. Only 16 of the listed crystals were compared, so the rest are unchecked, as are films of Sb, Bi and compounds.", "properties": {"work of adhesion": {"bar": "missed, with an error in a change of 0.73 J/m² where at most 0.45 was allowed, and 73% of signs right where 80% were needed", "least_change_taken_as_resolved": "0.8 J/m²"}}, "failed": {"a work of adhesion's change between two substrates": "an error in a change of 0.68 J/m², against a bar of 0.45 and 0.60 for predicting no change"}}, "warnings": ["There is no Hubbard U, and no spin unless the metal is a magnet, so electrons that pass to the oxide's cations are poorly described."], "caution": "Some of these results are doubtful; see the notes after them.", "work_of_adhesion_J_per_m2": 1.01, "work_to_part_J_per_m2": 1.01, "work_to_part_before_sides_relax_J_per_m2": null, "work_to_part_by_PET_MAD_J_per_m2": null, "given_back_as_sides_relax_J_per_m2": null, "contact_angle_degrees": 136, "metal_surface_energy_J_per_m2": 3.64, "ceramic_surface_energy_mean_of_both_faces_J_per_m2": 0.91, "first_layer_above_highest_ceramic_atom_angstrom": 1.91, "first_layer_to_nearest_ceramic_atom": {"Os–O": {"least_angstrom": 2.06, "mean_angstrom": 2.69, "film_atoms": 12, "film_atoms_near_the_least": 4, "near_means_within_angstrom": 0.35}, "Os–Ti": {"least_angstrom": 3.12, "mean_angstrom": 3.47, "film_atoms": 12, "film_atoms_near_the_least": 4, "near_means_within_angstrom": 0.35}}, "in_the_top_angstrom_of_a_cell_of_the_bare_face": "1 O", "area_angstrom2": 76.5, "film_principal_strains": [0.0061, -0.0181], "angle_as_laid_between_film_shortest_in_plane_bond_and_face_shortest_repeat_degrees": 23.7, "k_mesh": [4, 3, 1], "electron_barrier_with_HSE06_edges_eV": null, "ceramic_HSE06_gap_on_its_mesh_eV": 3.39, "barrier_range_over_the_middle_atoms_eV": null, "barrier_definition": "The bulk's HSE06 conduction edge, lined up on the electrostatic potential at the slab's middle atoms, less the slab's r²SCAN+rVV10 Fermi level. The range is the span of those atoms' line-ups. That span is between single sites of a thin, relaxed slab, and isn't the mean's error. In 173 test designs the innermost atoms alone moved the mean by at most about 0.25 eV.", "bulk_HSE06_and_r2SCAN_edges_seconds_on_16_CPUs": 7, "structure_relaxed_by_PET_MAD": {"cell_angstrom": [[-6.482, 2.952, 0.0], [-6.482, -8.855, 0.0], [0.0, 0.0, 28.45]], "elements": ["O", "O", "O", "O", "Ti", "Ti", "Ti", "Ti", "Ti", "Ti", "Ti", "Ti", "O", "O", "O", "O", "O", "O", "O", "O", "O", "O", "O", "O", "O", "O", "O", "O", "Ti", "Ti", "Ti", "Ti", "Ti", "Ti", "Ti", "Ti", "O", "O", "O", "O", "O", "O", "O", "O", "O", "O", "O", "O", "O", "O", "O", "O", "Ti", "Ti", "Ti", "Ti", "Ti", "Ti", "Ti", "Ti", "O", "O", "O", "O", "O", "O", "O", "O", "O", "O", "O", "O", "Os", "Os", "Os", "Os", "Os", "Os", "Os", "Os", "Os", "Os", "Os", "Os", "Os", "Os", "Os", "Os", "Os", "Os", "Os", "Os", "Os", "Os", "Os", "Os", "Os", "Os", "Os", "Os", "Os", "Os", "Os", "Os", "Os", "Os", "Os", "Os", "Os", "Os", "Os", "Os", "Os", "Os", "Os", "Os", "Os", "Os", "Os", "Os"], "positions_angstrom": [[-9.721, -5.894, 5.5], [-9.721, -2.942, 5.5], [-3.239, 0.01, 5.5], [-3.239, -2.942, 5.5], [-6.48, -5.902, 6.844], [-6.48, -2.95, 6.844], [-12.962, -5.902, 6.844], [-6.48, 0.002, 6.844], [-9.721, -4.412, 6.58], [-3.239, -4.412, 6.58], [-9.721, -7.364, 6.58], [-3.239, -1.46, 6.58], [-11.76, -4.42, 6.556], [-5.279, -4.42, 6.556], [-5.279, 1.484, 6.556], [-5.279, -1.468, 6.556], [-7.681, -4.42, 6.554], [-7.681, -1.468, 6.554], [-7.681, -7.371, 6.554], [-1.199, -1.468, 6.554], [-9.721, -5.902, 8.021], [-9.721, -2.95, 8.021], [-3.239, 0.001, 8.021], [-3.239, -2.95, 8.021], [-6.482, -5.902, 8.69], [-6.482, -2.95, 8.69], [-6.482, -8.854, 8.69], [-6.482, 0.002, 8.69], [-9.723, -5.904, 9.963], [-9.723, -2.952, 9.963], [-3.241, 0.0, 9.963], [-3.241, -2.952, 9.963], [-6.482, -4.428, 9.963], [-6.482, -1.476, 9.963], [-6.482, -7.38, 9.963], [-6.482, 1.476, 9.963], [-8.454, -4.428, 9.963], [-8.454, -1.476, 9.963], [-8.454, -7.38, 9.963], [-1.972, -1.476, 9.963], [-10.991, -4.428, 9.963], [-4.509, -4.428, 9.963], [-4.509, 1.476, 9.963], [-4.509, -1.476, 9.963], [-6.476, -5.904, 11.287], [-6.491, -2.959, 11.282], [-6.472, -8.851, 11.279], [-6.485, -0.002, 11.26], [-9.702, -5.911, 12.018], [-9.744, -2.936, 12.034], [-3.267, 0.045, 11.976], [-3.212, -3.007, 11.989], [-6.474, -5.907, 13.168], [-6.486, -2.951, 13.157], [-6.482, -8.862, 13.155], [-6.476, -0.003, 13.148], [-9.72, -4.43, 13.174], [-3.239, -4.404, 13.405], [-9.72, -7.406, 13.368], [-3.235, -1.48, 13.095], [-11.705, -4.43, 13.349], [-5.259, -4.43, 13.442], [-5.244, 1.461, 13.392], [-5.243, -1.467, 13.25], [-7.735, -4.436, 13.344], [-7.719, -1.467, 13.42], [-7.699, -7.375, 13.418], [-1.241, -1.486, 13.257], [-9.762, -5.948, 14.53], [-9.677, -2.938, 14.554], [-3.098, -0.098, 14.495], [-3.392, -2.815, 14.495], [-5.159, -0.111, 16.494], [-2.447, -0.305, 16.444], [-6.228, 2.332, 16.493], [-6.72, -2.29, 16.496], [-4.012, -2.594, 16.446], [-7.789, 0.152, 16.501], [-8.301, -4.53, 16.538], [-5.696, -4.768, 16.49], [-9.446, -2.161, 16.484], [-9.98, -6.637, 16.479], [-7.248, -7.002, 16.488], [-11.128, -4.256, 16.542], [-6.546, -0.734, 18.599], [-3.844, -1.011, 18.569], [-7.641, 1.714, 18.593], [-8.16, -2.965, 18.604], [-5.466, -3.2, 18.594], [-9.259, -0.521, 18.582], [-9.792, -5.178, 18.614], [-7.079, -5.434, 18.602], [-10.876, -2.71, 18.605], [-4.92, 1.457, 18.596], [-8.721, -7.641, 18.573], [-12.502, -4.947, 18.602], [-5.116, -0.096, 20.795], [-2.415, -0.342, 20.795], [-6.196, 2.364, 20.795], [-6.736, -2.31, 20.795], [-4.035, -2.556, 20.795], [-7.816, 0.15, 20.795], [-8.357, -4.524, 20.795], [-5.656, -4.77, 20.795], [-9.437, -2.064, 20.795], [-9.977, -6.738, 20.795], [-7.276, -6.984, 20.795], [-11.057, -4.278, 20.795], [-6.556, -0.752, 22.95], [-3.855, -0.998, 22.95], [-7.636, 1.708, 22.95], [-8.177, -2.966, 22.95], [-5.476, -3.212, 22.95], [-9.257, -0.506, 22.95], [-9.797, -5.18, 22.95], [-7.096, -5.426, 22.95], [-10.877, -2.72, 22.95], [-4.936, 1.462, 22.95], [-8.717, -7.64, 22.95], [-12.498, -4.934, 22.95]]}, "structure_relaxed_by_DFT": {"cell_angstrom": [[-6.482, 2.952, 0.0], [-6.482, -8.855, 0.0], [0.0, 0.0, 41.45]], "elements": ["O", "O", "O", "O", "Ti", "Ti", "Ti", "Ti", "Ti", "Ti", "Ti", "Ti", "O", "O", "O", "O", "O", "O", "O", "O", "O", "O", "O", "O", "O", "O", "O", "O", "Ti", "Ti", "Ti", "Ti", "Ti", "Ti", "Ti", "Ti", "O", "O", "O", "O", "O", "O", "O", "O", "O", "O", "O", "O", "O", "O", "O", "O", "Ti", "Ti", "Ti", "Ti", "Ti", "Ti", "Ti", "Ti", "O", "O", "O", "O", "O", "O", "O", "O", "O", "O", "O", "O", "O", "O", "O", "O", "Ti", "Ti", "Ti", "Ti", "Ti", "Ti", "Ti", "Ti", "O", "O", "O", "O", "O", "O", "O", "O", "O", "O", "O", "O", "O", "O", "O", "O", "Ti", "Ti", "Ti", "Ti", "Ti", "Ti", "Ti", "Ti", "O", "O", "O", "O", "O", "O", "O", "O", "O", "O", "O", "O", "O", "O", "O", "O", "Ti", "Ti", "Ti", "Ti", "Ti", "Ti", "Ti", "Ti", "O", "O", "O", "O", "O", "O", "O", "O", "O", "O", "O", "O", "O", "O", "O", "O", "Ti", "Ti", "Ti", "Ti", "Ti", "Ti", "Ti", "Ti", "O", "O", "O", "O", "O", "O", "O", "O", "O", "O", "O", "O", "Os", "Os", "Os", "Os", "Os", "Os", "Os", "Os", "Os", "Os", "Os", "Os", "Os", "Os", "Os", "Os", "Os", "Os", "Os", "Os", "Os", "Os", "Os", "Os", "Os", "Os", "Os", "Os", "Os", "Os", "Os", "Os", "Os", "Os", "Os", "Os", "Os", "Os", "Os", "Os", "Os", "Os", "Os", "Os", "Os", "Os", "Os", "Os"], "positions_angstrom": [[-9.688, -5.894, 5.52], [-9.688, -2.943, 5.52], [-3.206, 0.009, 5.52], [-9.688, 0.009, 5.52], [-6.447, -5.895, 7.021], [-6.447, -2.943, 7.021], [0.035, 0.009, 7.021], [-6.447, 0.009, 7.021], [-9.688, -4.418, 6.579], [-9.688, -1.467, 6.579], [-3.206, 1.485, 6.579], [-9.688, 1.485, 6.579], [-11.708, -4.419, 6.684], [-11.708, -1.467, 6.684], [-5.226, 1.485, 6.684], [-11.708, 1.485, 6.684], [-7.668, -4.419, 6.684], [-7.668, -1.467, 6.684], [-1.186, 1.485, 6.684], [-7.668, 1.485, 6.684], [-9.688, -5.895, 8.069], [-9.688, -2.943, 8.069], [-3.206, 0.009, 8.069], [-9.688, 0.009, 8.069], [-6.45, -5.902, 21.859], [-6.444, -2.954, 21.85], [0.026, 0.01, 21.854], [-6.45, 0.007, 21.848], [-9.685, -5.908, 23.082], [-9.697, -2.938, 23.111], [-3.214, 0.017, 23.04], [-9.688, -0.009, 23.053], [-6.464, -4.423, 23.056], [-6.441, -1.471, 23.041], [0.044, 1.468, 23.08], [-6.46, 1.495, 23.068], [-8.411, -4.419, 23.126], [-8.409, -1.484, 23.103], [-1.93, 1.483, 23.105], [-8.415, 1.483, 23.13], [-10.97, -4.425, 23.13], [-10.972, -1.475, 23.109], [-4.492, 1.492, 23.101], [-10.969, 1.474, 23.13], [-6.45, -5.899, 24.433], [-6.457, -2.958, 24.42], [0.034, 0.012, 24.429], [-6.454, 0.002, 24.386], [-9.662, -5.915, 25.085], [-9.716, -2.929, 25.104], [-3.223, 0.072, 25.05], [-9.676, -0.077, 25.064], [-6.444, -5.9, 26.264], [-6.445, -2.945, 26.265], [0.018, 0.005, 26.315], [-6.447, 0.001, 26.217], [-9.687, -4.438, 26.255], [-9.682, -1.45, 26.511], [-3.227, 1.446, 26.466], [-9.683, 1.474, 26.139], [-11.673, -4.425, 26.446], [-11.702, -1.48, 26.568], [-5.2, 1.459, 26.472], [-11.691, 1.494, 26.335], [-7.709, -4.428, 26.444], [-7.704, -1.463, 26.492], [-1.195, 1.494, 26.57], [-7.7, 1.462, 26.344], [-9.733, -5.909, 27.601], [-9.661, -2.974, 27.636], [-3.091, -0.123, 27.558], [-9.827, 0.168, 27.566], [-3.207, -5.898, 18.594], [-3.208, -2.95, 18.59], [3.272, 0.006, 18.592], [-3.208, 0.007, 18.588], [-6.45, -5.899, 19.85], [-6.446, -2.948, 19.827], [0.03, 0.007, 19.837], [-6.45, 0.007, 19.837], [-3.206, -4.437, 19.826], [-3.209, -1.476, 19.794], [3.274, 1.485, 19.84], [-3.211, 1.49, 19.807], [-5.186, -4.423, 19.871], [-5.186, -1.471, 19.867], [1.294, 1.48, 19.872], [-5.187, 1.483, 19.871], [-7.711, -4.422, 19.871], [-7.711, -1.472, 19.872], [-1.232, 1.482, 19.87], [-7.713, 1.482, 19.868], [-3.212, -5.902, 21.142], [-3.206, -2.945, 21.137], [3.276, 0.009, 21.139], [-3.212, 0.003, 21.133], [0.034, -5.897, 15.345], [0.034, -2.945, 15.344], [6.515, 0.007, 15.346], [0.033, 0.008, 15.346], [-3.206, -5.897, 16.521], [-3.207, -2.946, 16.513], [3.272, 0.009, 16.519], [-3.207, 0.008, 16.507], [0.035, -4.419, 16.629], [0.032, -1.468, 16.634], [6.516, 1.479, 16.634], [0.031, 1.485, 16.638], [-1.932, -4.421, 16.607], [-1.933, -1.469, 16.607], [4.549, 1.483, 16.608], [-1.933, 1.483, 16.607], [-4.482, -4.421, 16.607], [-4.482, -1.469, 16.606], [1.999, 1.483, 16.608], [-4.483, 1.483, 16.606], [0.033, -5.897, 17.89], [0.033, -2.946, 17.89], [6.515, 0.007, 17.894], [0.032, 0.006, 17.892], [3.275, -5.897, 12.07], [3.275, -2.944, 12.07], [9.757, 0.007, 12.072], [3.275, 0.008, 12.071], [0.034, -5.896, 13.438], [0.034, -2.944, 13.435], [6.516, 0.008, 13.437], [0.034, 0.008, 13.44], [3.275, -4.423, 13.252], [3.275, -1.467, 13.255], [9.757, 1.48, 13.258], [3.275, 1.483, 13.261], [1.295, -4.42, 13.35], [1.295, -1.468, 13.35], [7.776, 1.483, 13.351], [1.294, 1.484, 13.351], [-1.226, -4.42, 13.35], [-1.227, -1.468, 13.35], [5.255, 1.483, 13.351], [-1.227, 1.484, 13.35], [3.275, -5.896, 14.622], [3.275, -2.944, 14.621], [9.757, 0.008, 14.624], [3.275, 0.008, 14.623], [6.516, -5.895, 8.814], [6.516, -2.943, 8.815], [12.998, 0.008, 8.815], [6.516, 0.008, 8.815], [3.275, -5.895, 9.892], [3.275, -2.943, 9.892], [9.757, 0.008, 9.892], [3.275, 0.009, 9.892], [6.516, -4.419, 10.205], [6.516, -1.468, 10.206], [12.998, 1.484, 10.205], [6.516, 1.484, 10.205], [4.561, -4.42, 10.065], [4.561, -1.468, 10.065], [11.043, 1.484, 10.065], [4.562, 1.484, 10.065], [1.99, -4.419, 10.065], [1.99, -1.468, 10.065], [8.471, 1.484, 10.065], [1.99, 1.484, 10.065], [6.516, -5.896, 11.375], [6.516, -2.944, 11.375], [12.998, 0.008, 11.375], [6.516, 0.008, 11.375], [-5.157, -0.127, 29.551], [-2.448, -0.307, 29.509], [-6.231, 2.337, 29.522], [-6.7, -2.302, 29.538], [-4.006, -2.597, 29.505], [-7.79, 0.136, 29.555], [-8.317, -4.533, 29.586], [-5.702, -4.767, 29.537], [-9.432, -2.155, 29.541], [-9.973, -6.648, 29.54], [-7.241, -7.011, 29.525], [-11.11, -4.256, 29.583], [-6.546, -0.748, 31.621], [-3.844, -1.014, 31.629], [-7.632, 1.714, 31.626], [-8.154, -2.964, 31.635], [-5.473, -3.207, 31.64], [-9.258, -0.522, 31.642], [-9.798, -5.187, 31.658], [-7.083, -5.442, 31.621], [-10.875, -2.711, 31.646], [-4.928, 1.455, 31.636], [-8.714, -7.645, 31.629], [-12.502, -4.956, 31.617], [-5.119, -0.103, 33.79], [-2.418, -0.349, 33.79], [-6.199, 2.357, 33.79], [-6.739, -2.317, 33.79], [-4.038, -2.563, 33.79], [-7.819, 0.143, 33.79], [-8.36, -4.531, 33.79], [-5.659, -4.777, 33.79], [-9.44, -2.071, 33.79], [-9.98, -6.744, 33.79], [-7.279, -6.99, 33.79], [-11.06, -4.285, 33.79], [-6.559, -0.759, 35.945], [-3.858, -1.005, 35.945], [-7.639, 1.701, 35.945], [-8.18, -2.973, 35.945], [-5.479, -3.219, 35.945], [-9.26, -0.513, 35.945], [-9.8, -5.187, 35.945], [-7.099, -5.433, 35.945], [-10.88, -2.727, 35.945], [-4.939, 1.455, 35.945], [-8.72, -7.646, 35.945], [-12.501, -4.941, 35.945]]}, "notes_on_the_results": {"warnings": ["The energies of rutile's (110) slabs swing between odd and even numbers of layers. The work to part is 0.95 J/m² on six layers and 1.08 on seven, and thicker slabs weren't tried under this film."], "why_null": "work_to_part_before_sides_relax_J_per_m2, work_to_part_by_PET_MAD_J_per_m2 and given_back_as_sides_relax_J_per_m2 weren't calculated for the slabs that give the work to part. Values of electron_barrier_with_HSE06_edges_eV and barrier_range_over_the_middle_atoms_eV that aren't known to be sound are left out."}, "run_times": ["search of a film's placings with PET-MAD (120 atoms): 119 s on 16 vCPUs (AMD EPYC).", "r²SCAN+rVV10 relaxation of a slab, 5 runs (48 to 120 atoms): 43 to 595 s each on 16 vCPUs (AMD EPYC, Intel Xeon).", "r²SCAN+rVV10 relaxation of a joined cell, 2 runs (192 to 216 atoms): 501 to 525 s each on 32 vCPUs (AMD EPYC, Intel Xeon).", "r²SCAN+rVV10 relaxation of a bare slab, 2 runs (144 atoms): 314 to 317 s each on 16 vCPUs (AMD EPYC, Intel Xeon).", "r²SCAN+rVV10 relaxation of a bare film in the DFT code, 4 runs (48 atoms): 98 to 250 s each on 16 vCPUs (AMD EPYC, Intel Xeon).", "r²SCAN+rVV10 relaxation of a bare slab, 2 runs (168 atoms): 94 to 311 s each on 32 vCPUs (AMD EPYC, Intel Xeon)."]}